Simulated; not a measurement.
{"formula": "YRh4Ga6", "space_group": "P-6m2", "property": "optical response and colour of a metal", "method": {"name": "r²SCAN", "program": "dft", "known_error": "In our tests on 21 metals, its reflectance near 633 nm missed the measured one by 4 percentage points in the median, but by 19 to 28 in copper, TiN and AuAl₂, and in an earlier test by 38 in VN."}, "notes": ["The spectrum is that of independent particles, without local fields or spin–orbit coupling. The free electrons' damping isn't calculated, but taken as 0.1 eV. The transitions between bands are smeared by 0.1 eV, and their lifetimes, which would smooth peaks and dips, are left out.", "A reflectance is a flat surface's at normal incidence, and the colour is that of its mirror reflection in daylight. They and ε are means over polarisations. The film is free-standing and has that mean ε, and the sunlight is AM1.5G. The sphere is far smaller than the wavelength, and a value for a range is a mean over photon energy.", "The lowest plasmon is taken as the first energy at which ε₁ rises through zero with an ε₂ under 2, or under 5 if that zero is sharp. The strongest peak of energy loss can lie far higher. Over 8 eV ε₁ often grazes zero, so the plasmon can be many eV wide, and another zero could have counted. Its energy hasn't been tested against measurement."], "values": {"unscreened_plasma_energy_of_free_electrons_eV": 4.36, "least_unscreened_plasma_energy_over_polarisations_eV": 3.06, "polarisation_of_plasmon_and_onset": "along c", "lowest_plasmon_eV": 14.9, "interband_onset_eV": null, "reflectance_percent": {"450 nm": 56, "550 nm": 54, "633 nm": 60, "650 nm": 60}, "permittivity_at_633_nm": {"ε1": -5.4, "ε2": 18}, "interband_ε2": {"0.5 eV": 81, "0.75 eV": 70, "1 eV": 52, "1.25 eV": 31, "1.5 eV": 20, "2 eV": 17, "3 eV": 11, "5 eV": 8.8}, "plasmonic_quality_−ε1/ε2_at_633_nm": 0.29, "colour_CIELAB": {"L*": 80, "a*": 2, "b*": 1, "C*": 2}, "sunlight_absorbed_by_an_opaque_piece_percent": 35, "daylight_through_a_10_nm_film_percent": 26, "width_of_hyperbolic_range_eV": 0.0, "absorption_of_a_small_sphere_in_water_um2_per_um3": {"400 to 700 nm": 18, "700 to 1350 nm": 4.6}, "mean_interband_ε2_from_800_to_2500_nm": 50}, "structure": {"cell": {"a": 7.313, "c": 3.829}, "sites": [["Y", "1a", 0, 0, 0], ["Rh", "1c", "1/3", "2/3", 0], ["Rh", "3k", 0.7973, 0.2027, 0.5], ["Ga", "3j", 0.5335, 0.4665, 0], ["Ga", "3k", 0.1941, 0.8059, 0.5]], "relaxed_in": "r²SCAN", "starting_structure": "a calculated one from the Alexandria database"}, "ground_state": {"method": "r²SCAN", "program": "dft", "energy_above_hull_meV_per_atom": 98, "magnetic_order": "none"}, "notes_on_the_results": {"notes": ["The free electrons' plasma energy is 4.36 eV (3.1 across c and 6.2 along c). The plasmon is given for light polarised along c, where the crystal conducts best. That polarisation's ε₁ first rises through zero at 3.40 eV, but with an ε₂ of 8.3 that is too damped to count as a plasmon. The lowest zero that is sharp, or has little loss, is the plasmon at 14.90 eV.", "For light polarised along c, the ε₂ of the transitions between bands is already over 1 at 0.3 eV, the lowest energy that is looked at, so no onset is given. A clear window, in which it stays under 1 just above the plasmon, is looked for only where the plasmon lies under 5 eV.", "At 633 nm, by axis, ε is −2.6 + 21i across c and −11 + 13i along c. Depending on the polarisation, it reflects 57% across c and 68% along c, a contrast of 11 points.", "The absorption of a small sphere of it in water has no strong, clear peak between 0.5 and 5 eV, but rises to 55 μm² per μm³ by 5 eV. The sphere's plasmon needs ε₁ near −3.5 and a small ε₂.", "From 3.95 eV to 5.08 eV, ε₁ is negative for one polarisation and positive for another, and that is the widest of several such stretches. But to count as hyperbolic it has to be larger in size than ε₂ in both, and no such range is 0.05 eV wide. Within that stretch it comes nearest at 4.56 eV, where ε is 1.6 + 8.9i across c and −1.6 + 8.7i along c."]}, "run_times": {"this_property": ["r²SCAN single point with independent-particle optics (11 atoms, 396 k-points, 162 bands, k·p interpolation between the k-points): 2.9 min on 4 vCPUs (Intel Xeon)."]}}